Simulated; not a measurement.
{"formula": "GdMg3", "space_group": "Fm-3m", "property": "optical response and colour of a metal", "method": {"name": "r²SCAN", "program": "dft", "known_error": "In our tests on 21 metals, its reflectance near 633 nm missed the measured one by 4 percentage points in the median, but by 19 to 28 in copper, TiN and AuAl₂, and in an earlier test by 38 in VN."}, "notes": ["The spectrum is that of independent particles, without local fields or spin–orbit coupling. The free electrons' damping isn't calculated, but taken as 0.1 eV. The transitions between bands are smeared by 0.1 eV, and their lifetimes, which would smooth peaks and dips, are left out.", "A reflectance is a flat surface's at normal incidence, and the colour is that of its mirror reflection in daylight. They and ε are means over polarisations. The film is free-standing and has that mean ε, and the sunlight is AM1.5G. The sphere is far smaller than the wavelength, and a value for a range is a mean over photon energy. The dip is the lowest clear local minimum from 390 to 750 nm, and its place is only rough.", "The lowest plasmon is taken as the first energy at which ε₁ rises through zero with an ε₂ under 2, or under 5 if that zero is sharp. The strongest peak of energy loss can lie far higher. Over 8 eV ε₁ often grazes zero, so the plasmon can be many eV wide, and another zero could have counted. Its energy hasn't been tested against measurement.", "The remaining notes are on the crystal's structure and ground state.", "A real form can lie above another if it is made at high pressure or temperature. DFT can also misrank two forms, as r²SCAN puts rutile above anatase, and hcp Co above bcc.", "r²SCAN can choose the wrong magnetic order in a metal."], "caution": "Some of these results are doubtful; see the notes after them.", "structure": {"cell": {"a": 7.333}, "sites": [["Gd", "4a", 0, 0, 0], ["Mg", "4b", 0.5, 0.5, 0.5], ["Mg", "8c", 0.25, 0.25, 0.25]], "relaxed_in": "r²SCAN", "starting_structure": "a measured one from the Crystallography Open Database"}, "values": {"unscreened_plasma_energy_of_free_electrons_eV": 3.02, "lowest_plasmon_eV": 11.25, "interband_onset_eV": null, "reflectance_percent": {"450 nm": 52, "550 nm": 61, "633 nm": 59, "650 nm": 58}, "permittivity_at_633_nm": {"ε1": -3.9, "ε2": 23}, "dip_in_reflectance": {"wavelength_nm": 420, "reflectance_percent": 49}, "interband_ε2": {"0.5 eV": 38, "0.75 eV": 30, "1 eV": 32, "1.25 eV": 41, "1.5 eV": 28, "2 eV": 23, "3 eV": 12, "5 eV": 4.5}, "plasmonic_quality_−ε1/ε2_at_633_nm": 0.17, "colour_CIELAB": {"L*": 82, "a*": -2, "b*": 7, "C*": 7}, "sunlight_absorbed_by_an_opaque_piece_percent": 41, "daylight_through_a_10_nm_film_percent": 24, "width_of_hyperbolic_range_eV": null, "absorption_of_a_small_sphere_in_water_um2_per_um3": {"400 to 700 nm": 18, "700 to 1350 nm": 4.5}, "mean_interband_ε2_from_800_to_2500_nm": 34}, "ground_state": {"method": "r²SCAN", "program": "dft", "energy_above_hull_meV_per_atom": 17, "magnetic_order": "antiferromagnetic"}, "notes_on_the_results": {"notes": ["The free electrons' plasma energy is 3.02 eV (3.2 at 55° from a, 3.0 at 37° from a and 3.0 at 39° from c). The mean ε₁ first rises through zero at 0.41 eV, but with an ε₂ of 44 that is too damped to count as a plasmon. The lowest zero that is sharp, or has little loss, is the plasmon at 11.25 eV.", "Up to 8 eV, the mean ε₂ of the transitions between bands has local peaks of 40 at 0.6 eV and 43 at 1.2 eV. It is already over 1 at 0.3 eV, the lowest energy that is looked at, so no onset is given. A clear window, in which it stays under 1 just above the plasmon, is looked for only where the plasmon lies under 5 eV.", "The absorption of a small sphere of it in water has no strong, clear peak between 0.5 and 5 eV, but rises to 113 μm² per μm³ by 5 eV. The sphere's plasmon needs ε₁ near −3.5 and a small ε₂.", "From 1.64 eV to 1.85 eV, ε₁ is negative for one polarisation and positive for another, and that is the widest of several such stretches. But to count as hyperbolic it has to be larger in size than ε₂ in both, and no such range is 0.05 eV wide. Within that stretch it comes nearest at 1.72 eV, where ε is −4.0 + 22i at 35° from a and 2.2 + 22i at 55° from b.", "These are the figures of the magnetic order that is given, and can change much with that order. The plasma energy and colour can be far off if the moments are false. Its magnetic order, with its orbitals, has less symmetry than the structure, and so adds to any difference between polarisations. Domains, or warmth, would average that part out. r²SCAN misplaces the f levels of Gd, so the transitions from or to them are unreliable.", "The order of its spins splits polarisations that the structure makes alike, so its contrast between polarisations and any hyperbolic range may owe something to that order, and aren't given as values.", "The remaining notes are on the crystal's structure and ground state.", "The crystal lies 17 meV per atom above another structure of this formula, one built by analogy with a form of TmMg₃, in space group Pm-3m.", "In its magnetic order, a distortion strains the crystal by up to 0.3%, which is averaged out in the structure that is given."]}, "run_times": {"this_property": ["r²SCAN single point with independent-particle optics (8 atoms, 500 k-points, 79 empty bands, spin-polarised): 9.3 min on 16 vCPUs (AMD EPYC)."]}}